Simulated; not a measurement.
{"formula": "Rb2BaOsO6", "space_group": "R-3", "property": "band gap", "method": {"name": "HSE06, without phonons or spin–orbit coupling, but for the values that name the coupling", "program": "dft", "known_error": "In our tests on 13 compounds of Ru, Rh or Os without moments, to which it gave under 2.3 eV, HSE06's gap was always wider than the measured one, by 0.35 eV on average."}, "notes": ["The change that spin–orbit coupling makes to the gap is from HSE06 made self-consistent with it.", "Coordinates of k are in the reciprocal axes of the conventional cell."], "values": {"band_gap_eV": 2.22, "gap_type": "indirect, but nearly direct", "valence_top_at": "Γ", "conduction_bottom_at": "zone-boundary point k = (0, 0.5, 1)", "least_direct_gap_eV": 2.23, "least_direct_gap_at": "zone-boundary point k = (0, 0.5, 1)", "band_gap_with_spin_orbit_eV": 2.18, "least_direct_gap_with_spin_orbit_eV": 2.19}, "structure": {"cell": {"a": 6.298, "c": 15.392}, "sites": [["Rb", "6c", 0, 0, 0.2502], ["Ba", "3a", 0, 0, 0], ["Os", "3b", 0, 0, 0.5], ["O", "18f", 0.0571, 0.5142, 0.236]], "relaxed_in": "r²SCAN", "starting_structure": "a calculated one from the Alexandria database"}, "ground_state": {"method": "r²SCAN", "program": "dft", "energy_above_hull_meV_per_atom": 4, "band_gap_eV": 1.34, "band_gap_with_spin_orbit_eV": 1.3, "magnetic_order": "none"}, "run_times": {"this_property": ["HSE06 single point with band energies, 2 runs (10 atoms): 10 s (3×3×3 k-mesh, bands at 1 k-point) and 21 s (98 k-points, bands at 2 k-points) on 16 vCPUs (Intel Xeon).", "HSE06+SOC single point with band energies (10 atoms, 3×3×3 k-mesh, bands at 1 k-point): 34 s on 16 vCPUs (AMD EPYC).", "Together these used 17 vCPU-minutes."]}}